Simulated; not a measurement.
{"formula": "YAl3N4", "space_group": "Cm", "property": "a dopant's or impurity's charge states, levels and formation energy", "of": {"defect": "interstitial Cu"}, "series": ["Guests between the atoms in YAl3N4 (Cm)", "Cu between the atoms in different crystals"], "results": {"r²SCAN": {"method": {"name": "r²SCAN supercell at one k-point, searched from several starting structures in PBEsol, corrected for its size, and set against HSE06's band edges", "program": "VASP 6.6.1 for the supercells and the alignment of the band edges, and our DFT code for the host's permittivities, gap in HSE06 and competing phases, with our own scripts for the search, the relaxations and the size correction", "known_error": "As it's run here, against 10 measured levels of interstitials (all in Si or Ge), this method was 0.08 eV off on average, or 7% of the gap (18% at worst), where guessing mid-gap is 27% off. Any that it didn't find in the gap (2) count as at its edge. That passed our mark. The tests of the method as it's run here weren't blind: the calculation, and our rules for which values count, were refined after results on those cases had been seen, though nothing was fitted to them. Formation energies were checked only for 8 interstitial 3d metals in Si, and were 0.43 eV (16%) from measured ones on average, and mostly too low.", "formation_energies": "They are VASP's, and aren't shifted to our DFT code's, since no repeat in that code gave one. Only one of the host's elements is set by our DFT code's formation energy of the host. VASP's PAW files here are lighter, and on 247 binary compounds such files' formation energies differed from our DFT code's by 2% on average, but by up to 0.6 eV an ion in oxides."}, "values": {"stable_charges": null, "transition_levels": null, "formation_energy_with_fermi_level_at_valence_band_top_eV": null, "formation_energy_with_fermi_level_in_mid_gap_eV": null}}, "HSE06": {"method": {"name": "HSE06 supercell at one k-point, with the atoms relaxed from where r²SCAN left them after a search in PBEsol, and also from where the other hybrid did, and corrected for its size", "program": "Our DFT code, after the semilocal runs in VASP 6.6.1, with our own scripts for the search, the relaxations and the size correction", "known_error": "As it's run here, against 9 measured levels of interstitials (all in Si or Ge), this method was 0.13 eV off on average, or 12% of the gap (28% at worst), where guessing mid-gap is 26% off. Any that it didn't find in the gap (2) count as at its edge. That missed our pass mark, since it lacked over a fifth of the levels. It gave no value for 1 more. The tests of the method as it's run here weren't blind: the calculation, and our rules for which values count, were refined after results on those cases had been seen, though nothing was fitted to them."}, "values": {"stable_charges": null, "transition_levels": null}}, "DD-RSH-CAM": {"method": {"name": "DD-RSH-CAM supercell at one k-point, with the atoms relaxed from where r²SCAN left them after a search in PBEsol, and also from where the other hybrid did, and corrected for its size", "program": "Our DFT code, after the semilocal runs in VASP 6.6.1, with our own scripts for the search, the relaxations and the size correction", "known_error": "As it's run here, against 9 measured levels of interstitials (all in Si or Ge), this method was 0.23 eV off on average, or 20% of the gap (54% at worst), and mostly too high, where guessing mid-gap is 26% off. Any that it didn't find in the gap (2) count as at its edge. That missed our pass mark, since it lacked over a fifth of the levels. It gave no value for 1 more. The tests of the method as it's run here weren't blind: the calculation, and our rules for which values count, were refined after results on those cases had been seen, though nothing was fitted to them."}, "values": {"stable_charges": null, "transition_levels": null}}}, "explaining_quantities": {"about": "These are for the first supercell, and the charges that came out stable, except those whose energy is only an estimate. Each functional relaxes from the last one's structure, and stops once it's predicted to gain under 8 meV more (16 in r²SCAN, after its first step), so distances may be a few hundredths of an Å off its own minimum, or still the last one's. One k-point can split bonds that should be equal, by as much as 6% for a soft centre in a narrow gap, and so a splitting of that size doesn't show a real distortion. A guest's move off its site may be false too. Orbitals are Kohn–Sham ones at the supercell's one k-point, which misses the band edges, and count from that functional's own valence-band top with no correction for the cell's charge, so they aren't transition levels. The nearest atoms needn't all be bonded.", "host_band_edges_on_r²SCAN's_structure_with_the_mean_potentials_aligned": {"r²SCAN": {"valence_band_top_eV": 0.0, "conduction_band_bottom_eV": 2.99}, "HSE06": {"valence_band_top_eV": -0.67, "conduction_band_bottom_eV": 3.04}}, "r²SCAN": {"moments_and_shares": "within VASP's atomic spheres", "by_charge": {"+1": {"is_settled": false, "nearest_atoms_Å": {"N": [1.83, 1.93], "Al": [2.28, 2.36]}, "largest_move_of_a_host_atom_Å": 1.2, "the_cell's_moment_μB": 0, "highest_filled_orbital": {"eV": -0.08, "percent_on_the_guest": 3}, "lowest_empty_orbital": {"eV": 3.55, "percent_on_the_guest": 13}}, "-1": {"is_settled": false, "nearest_atoms_Å": {"N": [2.18, 2.18, 2.62], "Al": [2.24, 2.43, 2.43]}, "largest_move_of_a_host_atom_Å": 0.83, "the_cell's_moment_μB": 0, "highest_filled_orbital": {"eV": 1.4, "percent_on_the_guest": 23}, "lowest_empty_orbital": {"eV": 3.17, "percent_on_the_guest": 18}}}}, "HSE06": {"moments_and_shares": "Hirshfeld's and Voronoi's, in our DFT code", "by_charge": {"+1": {"is_settled": false, "nearest_atoms_Å": {"N": [1.83, 1.93], "Al": [2.29, 2.37]}, "largest_move_of_a_host_atom_Å": 1.2, "the_cell's_moment_μB": 0, "highest_filled_orbital": {"eV": -0.08, "percent_on_the_guest": 2}, "lowest_empty_orbital": {"eV": 4.36, "percent_on_the_guest": 7}}, "-1": {"is_settled": false, "nearest_atoms_Å": {"N": [2.17, 2.17, 2.64], "Al": [2.25, 2.46, 2.46]}, "largest_move_of_a_host_atom_Å": 0.84, "the_cell's_moment_μB": 0, "highest_filled_orbital": {"eV": 1.79, "percent_on_the_guest": 22}, "lowest_empty_orbital": {"eV": 3.99, "percent_on_the_guest": 12}}}}, "DD-RSH-CAM": {"moments_and_shares": "Hirshfeld's and Voronoi's, in our DFT code", "by_charge": {"+3": {"is_settled": false, "nearest_atoms_Å": {"N": [1.89, 2.0, 2.06], "Al": [2.43]}, "largest_move_of_a_host_atom_Å": 1.61, "the_cell's_moment_μB": 2, "moment_on_the_guest_μB": 0.88, "highest_filled_orbital": {"eV": -0.07, "percent_on_the_guest": 0}, "lowest_empty_orbital": {"eV": 2.73, "percent_on_the_guest": 6}}, "+1": {"is_settled": false, "nearest_atoms_Å": {"N": [1.84, 1.95], "Al": [2.3, 2.37]}, "largest_move_of_a_host_atom_Å": 1.2, "the_cell's_moment_μB": 0, "highest_filled_orbital": {"eV": -0.08, "percent_on_the_guest": 1}, "lowest_empty_orbital": {"eV": 4.99, "percent_on_the_guest": 4}}, "-1": {"is_settled": false, "nearest_atoms_Å": {"N": [2.21, 2.21, 2.63], "Al": [2.26, 2.49, 2.49]}, "the_cell's_moment_μB": 0, "highest_filled_orbital": {"eV": 2.03, "percent_on_the_guest": 22}, "lowest_empty_orbital": {"eV": 4.59, "percent_on_the_guest": 11}}}}}, "structure": {"host": {"relaxed_in": "r²SCAN", "relaxed_by": "our DFT code", "cell": {"a": 11.845, "b": 3.271, "c": 5.736, "beta": 118.34}, "sites": [["Y", "2a", 0, 0, 0], ["Al", "2a", 0.2359, 0, 0.8852], ["Al", "2a", 0.4979, 0, 0.4855], ["Al", "2a", 0.7508, 0, 0.414], ["N", "2a", 0.053, 0, 0.6809], ["N", "2a", 0.3036, 0, 0.2896], ["N", "2a", 0.5731, 0, 0.2669], ["N", "2a", 0.7878, 0, 0.784]], "starting_structure": "an ordered model of a disordered alloy, made by putting other elements into a structure from the Materials Project or the Crystallography Open Database and relaxing it with the learned potential PET-OMat"}, "defect_in_r²SCAN": {"supercell_vectors_Å": [[0.0, -9.812, 0.0], [9.133, 0.0, 5.029], [-8.634, -4.906, 5.067]], "the_16_nearest_atoms_from_the_guest_by_charge_Å": {"+1, not settled": [["N", -1.37, 0.7, -0.99], ["N", 1.15, -0.87, 1.28], ["Al", 1.95, 0.86, 0.81], ["Al", -2.11, -1.05, -0.07], ["Al", 0.93, -2.58, 0.3], ["N", -0.92, -2.57, -0.66], ["N", 2.69, 0.75, -0.8], ["Y", -0.5, -0.93, 2.82], ["Al", -0.7, 0.7, -2.85], ["Al", -1.97, 2.35, -0.1], ["N", 1.23, 2.45, 1.41], ["Y", 2.19, -0.86, -2.11], ["N", -2.48, -0.95, 1.79], ["N", 0.25, -0.91, -3.24], ["N", 2.38, -2.53, -0.83], ["Y", -0.46, 2.33, 2.8]], "-1, not settled": [["N", -0.18, 1.54, 1.53], ["N", -0.18, -1.55, 1.52], ["Al", -1.4, -0.01, 1.75], ["Al", 0.18, 1.49, -1.92], ["Al", 0.18, -1.49, -1.91], ["N", 1.3, 0.0, -2.28], ["Al", 1.72, 1.59, 1.86], ["N", -2.91, -0.01, 0.7], ["Al", 1.72, -1.6, 1.86], ["Y", 2.98, -0.01, -0.81], ["Y", -2.67, 1.55, -0.78], ["Y", -2.67, -1.57, -0.78], ["N", 2.01, -0.01, 2.83], ["N", -1.49, 1.61, -2.71], ["N", -1.49, -1.62, -2.71], ["N", 3.09, 1.59, 0.61]]}}}, "notes": {"on all the methods": ["Charges from +3 to −3 were calculated, in a supercell of 72 atoms whose images lie 9.8 Å apart. There, at one mean-value k-point, away from Γ, VASP relaxed 76 defect structures with PBEsol, and then, with r²SCAN, the best at each charge that the defect held. A relaxation stops, often at its first step in the second functional, once it is predicted to gain under 4 meV more in the first or 8 meV in the second (16 after its first step), and that gain is counted. One that runs out of steps may have up to 50 meV left. The size correction (after Kumagai and Oba) uses a static permittivity of 9.7 to 11.6 by axis.", "Only its likeliest places were calculated, so a lower one may have been missed.", "A guest that takes a host atom's site, and leaves that atom between the others, can count as this defect too, but the search often misses such forms. The values aren't compared with those of the two as separate defects, which may cost less.", "Only the nearest neighbours are listed, so longer bonds may be left out.", "Every value leaves out spin–orbit coupling, which in r²SCAN hardly changes the host's gap.", "The host was relaxed with its symmetry kept. On a coarser k-mesh that both codes took, VASP's gap with the supercell's PAW files differs from our DFT code's in HSE06 by −0.021 eV (−0.6%), and in DD-RSH-CAM by −0.032 eV (−0.8%).", "DD-RSH-CAM's share of exact exchange comes from the electronic permittivity in r²SCAN, and wasn't made self-consistent. Fitted to the screening in the random-phase approximation on r²SCAN's bands, its inverse range is 1.39 Å⁻¹.", "The search can miss a lower structure. In the quickest 59 settled defects of a random sample, twelve further random starting structures at each charge that they held lowered the least energy at some Fermi level by over 0.1 eV in 8, in r²SCAN's first supercell, and by up to 1.3 eV (26% of that gap). This record's search had no such random structures.", "To scale any error here, 0.1 eV is 2.7% of this crystal's gap in HSE06. The tests and other runs of ours that the methods' notes cite mostly used earlier builds of the programs."], "on r²SCAN": ["At a charge of +3, HSE06's search found another spin lower, by up to 0.63 eV. That may not have been run or counted in r²SCAN, so its energy there may be too high, and a level wrong or missing.", "The band edges are HSE06's, by our DFT code, 3.7 eV apart, with the top placed by VASP. Aligned by the mean electrostatic potential, HSE06's valence-band top lies 0.67 eV below r²SCAN's, and its conduction-band bottom 0.05 eV above r²SCAN's, whose gap is 2.99 eV with the supercell's settings. Unless it is said below, a deep level stays put while those edges move, so its depth changes by that edge's shift.", "The defect's levels aren't settled, since at a charge of −2 and −3 a rearrangement reached the far half of the cell. Started from the same rearrangement, the perfect supercell gains nothing that matters in PBEsol, so the rearrangement is the defect's own, and reaches too far for this cell.", "The study goes on without counting those runs of the defect, so none of the numbers below is settled. That leaves no calculated state at a charge of −2 and −3, though one there may be stable. It may lie far lower, so any formation energy below may be far too high, and any charge beyond those that were calculated is a guess. As the Fermi level rises through the gap, the defect's charge goes from +1 to −1. (+1/−1) lies 3.12 eV above the valence-band top and 0.59 eV below the conduction-band bottom. It takes more than one electron at once (negative U), and there the charge 0 lies 0.31 eV higher.", "At a charge of +1, it has 2 N at 1.83 to 1.93 Å, and one Al atom has moved 1.2 Å away from it. At a charge of −1, it has 3 N at 2.18 to 2.62 Å and 3 Al at 2.24 to 2.43 Å, and 2 N atoms have moved 0.8 Å off their sites.", "Formation energy, not settled: 1.63 eV with the Fermi level in mid-gap (−0.22 eV at the valence-band top and 2.30 eV at the conduction-band bottom), under the conditions of growth that favour the defect most, with a chemical potential, counted from the element at 0 K, of 0.00 eV for Cu, in equilibrium with elemental Cu. Where the energy is below zero, the defect would form until it had moved the Fermi level.", "Its luminescence isn't settled, since its levels aren't, so these numbers are only for information. The atoms then rearrange, by 19.0 amu^½ Å in mass-weighted distance, and give 0.87 eV to phonons, so the emission peaks at 1.94 eV. Of that relaxation, 0.20 eV is the correction for the cell's size, mostly for the ions' polarisation beyond it. The motion and its forces are only those within the cell. An atom moves by 1.5 Å or more, even to the nearest copy of the final structure. By the forces that set off that motion, the phonons' mean energy is 54 meV, and so the Huang–Rhys factor is 16. That makes the band 0.51 eV wide at half its height in the cold, and 0.58 eV at 300 K. The two states' parabolas cross 1.1 eV up, which is the classical barrier to capture without light. Any error in HSE06's gap passes into these energies. That isn't among the levels above, since the state at a charge of 0 misses being stable by 0.31 eV where it comes nearest. In that state, with one unpaired electron and 72% of the atoms' spin on one Cu, two Y and two N, it has 2 N at 1.86 to 2.02 Å, and one Al atom has moved 1.2 Å away from it.", "At a charge of −3 at least one starting structure didn't settle, or moved atoms too far out for this cell, and is left out. Where Cu has a partly filled d or f shell, its levels are less sure, since r²SCAN misplaces such a shell.", "These further numbers aren't settled. States at a charge of −2 and −3 aren't counted, since a rearrangement reached the far half of the cell. If they are counted, then by r²SCAN's own states, at +3, +2, +1, 0, −1, −2 and −3, (−1/−3) lies 0.44 eV below the conduction-band bottom, and the uncounted state at a charge of −2 misses being stable by 0.01 eV.", "The chemical potentials rest on energies at 0 K in r²SCAN, by our DFT code, of the elements, the host and any competing phases, each relaxed within its symmetry and searched for lower magnetic states in small cells. Those phases were picked from lists of known and predicted crystals by earlier calculations and learned potentials' estimates, so one may have been missed. Unmeasured cells that seem to be only the host with a little of the guest weren't counted."], "on HSE06": ["The defect's levels aren't settled, since at a charge of −2 and −3 a rearrangement reached the far half of the cell. Started from the same rearrangement, the perfect supercell gains nothing that matters in PBEsol, so the rearrangement is the defect's own, and reaches too far for this cell. The study goes on without counting those runs of the defect, so none of the numbers below is settled. That leaves no calculated state at a charge of −2 and −3, though one there may be stable. It may lie far lower, so any formation energy below may be far too high, and any charge beyond those that were calculated is a guess.", "Our DFT code then relaxed the perfect cell and eight of the defect's structures in HSE06, on the same lattice. The perfect cell's atoms moved by up to 0.01 Å, which gained 0.02 eV, and the defect's structures were given the same moves beforehand. The valence-band top and the gap of 3.73 eV are HSE06's by our DFT code for the crystal's own cell, whose atoms were relaxed likewise, but on a k-mesh and with its symmetry kept. That widened the gap by 0.02 eV.", "At each structure's end our DFT code searched for a lower electronic state, with the net spin free. The atoms were held in that search, so it can miss a state that is lower only once they have moved. At a charge of +3 the state that counts is that search's, with two unpaired electrons, and lies 0.63 eV below the state with no net spin from which the search began, which is part of its gain on relaxing.", "At a charge of +3 the defect was also relaxed from the structure and spin that it has in DD-RSH-CAM, which gave no clearly lower state that it holds tightly.", "As the Fermi level rises through the gap, the defect's charge goes from +1 to −1. (+1/−1) lies 3.18 eV above the valence-band top and 0.55 eV below the conduction-band bottom. It takes more than one electron at once (negative U), and there the charge 0 lies 0.29 eV higher.", "Counting from the valence-band top, the study from r²SCAN's energies, in HSE06's gap of 3.71 eV on r²SCAN's structure, has (+1/−1) at 3.12 eV.", "At a charge of +1, it has 2 N at 1.83 to 1.93 Å, and one Al atom has moved 1.2 Å away from it. At a charge of −1, it has 3 N at 2.17 to 2.64 Å and 3 Al at 2.25 to 2.46 Å, and 2 N atoms have moved 0.8 Å off their sites.", "The defect's own relaxation in HSE06 gained 0.70 eV at +3, 0.03 eV at +2, 0.01 eV at +1, 0.03 eV at 0 and 0.02 eV at −1.", "Its luminescence isn't settled, since its levels aren't, so these numbers are only for information. The atoms then rearrange, by 18.9 amu^½ Å in mass-weighted distance, and give 0.99 eV to phonons, so the emission peaks at 1.90 eV. Of that relaxation, 0.20 eV is the correction for the cell's size, mostly for the ions' polarisation beyond it. The motion and its forces are only those within the cell. An atom moves by 1.5 Å or more, even to the nearest copy of the final structure. By the forces that set off that motion, the phonons' mean energy is 52 meV, and so the Huang–Rhys factor is 19. That makes the band 0.53 eV wide at half its height in the cold, and 0.61 eV at 300 K. The two states' parabolas cross 0.92 eV up, which is the classical barrier to capture without light. Any error in HSE06's gap passes into these energies. That isn't among the levels above, since the state at a charge of 0 misses being stable by 0.29 eV where it comes nearest. In that state, with one unpaired electron and 45% of the atoms' spin on one Cu and two Y, it has 2 N at 1.86 to 2.02 Å, and one Al atom has moved 1.2 Å away from it.", "At a charge of −3 at least one starting structure didn't settle, or moved atoms too far out for this cell, and is left out. Where Cu has a partly filled d or f shell, its levels are less sure, since its starting structures and spins come from semilocal functionals, and a hybrid too can misplace such a shell.", "These further numbers aren't settled. States at a charge of −2 and −3 aren't counted, since a rearrangement reached the far half of the cell before the hybrid's own relaxation. If they are counted, then by HSE06's own states, at +3, +2, +1, 0, −1, −2 and −3, (+1/−3) lies 0.59 eV below the conduction-band bottom, and the uncounted state at a charge of −2 misses being stable by 0.02 eV."], "on DD-RSH-CAM": ["The defect's levels aren't settled, since at a charge of −2 and −3 a rearrangement reached the far half of the cell. Started from the same rearrangement, the perfect supercell gains nothing that matters in PBEsol, so the rearrangement is the defect's own, and reaches too far for this cell. The study goes on without counting those runs of the defect, so none of the numbers below is settled. That leaves no calculated state at a charge of −2 and −3, though one there may be stable. It may lie far lower, so any formation energy below may be far too high, and any charge beyond those that were calculated is a guess.", "Our DFT code then relaxed the perfect cell and eight of the defect's structures in DD-RSH-CAM, on the same lattice. The perfect cell's atoms moved by up to 0.01 Å, which gained 0.03 eV, and the defect's structures were given the same moves beforehand. The valence-band top and the gap of 4.26 eV are DD-RSH-CAM's by our DFT code for the crystal's own cell, whose atoms were relaxed likewise, but on a k-mesh and with its symmetry kept. That widened the gap by 0.04 eV. DD-RSH-CAM's share of exact exchange falls from 100% at short range to 20% at long range, which is the inverse of the crystal's electronic permittivity, and is half way between at 0.3 Å.", "At each structure's end our DFT code searched for a lower electronic state, with the net spin free. The atoms were held in that search, so it can miss a state that is lower only once they have moved. At a charge of +3 the state that counts is that search's, with two unpaired electrons, and lies 1.62 eV below the state with no net spin from which the search began, which is part of its gain on relaxing.", "At a charge of +3 the defect was also relaxed from the structure and spin that it has in HSE06, which gave no clearly lower state that it holds tightly.", "As the Fermi level rises through the gap, the defect's charge goes from +3 to +1, then −1. (+3/+1) lies 0.61 eV above the valence-band top and 3.64 eV below the conduction-band bottom. It takes more than one electron at once (negative U), and there the charge +2 lies 0.40 eV higher. (+1/−1) lies 3.66 eV above the valence-band top and 0.60 eV below the conduction-band bottom. It takes more than one electron at once (negative U), and there the charge 0 lies 0.33 eV higher.", "Counting from the valence-band top, the study from r²SCAN's energies, in HSE06's gap of 3.7 eV, has (+1/−1) at 3.12 eV. That puts (+1/−1) 0.59 eV below HSE06's conduction-band bottom.", "At a charge of +1, it has 2 N at 1.84 to 1.95 Å, and one Al atom has moved 1.2 Å away from it. At a charge of +3, with two unpaired electrons and 81% of the atoms' spin on one Cu and one N, it has 3 N at 1.89 to 2.06 Å, and one Al atom has moved 1.6 Å away from it. At a charge of −1, it has 3 N at 2.21 to 2.63 Å and 3 Al at 2.26 to 2.49 Å, and 2 N atoms have moved 0.9 Å off their sites.", "The defect's own relaxation in DD-RSH-CAM gained 1.79 eV at +3, 0.09 eV at +2, 0.03 eV at +1, 0.06 eV at 0 and 0.06 eV at −1.", "At a charge of +3 the defect can capture an electron from the conduction-band bottom, which frees 3.24 eV. Its luminescence isn't settled, since its levels aren't, so these numbers are only for information. The atoms then move, by 5.3 amu^½ Å in mass-weighted distance, and give 0.85 eV to phonons, so the emission peaks at 2.39 eV. Of that relaxation, 0.14 eV is the correction for the cell's size, mostly for the ions' polarisation beyond it. The motion and its forces are only those within the cell. By the forces that set off that motion, the phonons' mean energy is 56 meV, and so the Huang–Rhys factor is 15. That makes the band 0.52 eV wide at half its height in the cold, and 0.58 eV at 300 K. The two states' parabolas cross 1.7 eV up, which is the classical barrier to capture without light. Any error in DD-RSH-CAM's gap passes into these energies. This capture is at the level (+3/+2), 1.02 eV above the valence-band top and 3.24 eV below the conduction-band bottom. That isn't among the levels above, since the state at a charge of +2 misses being stable by 0.40 eV where it comes nearest. In that state, with one unpaired electron and 64% of the atoms' spin on one N, it has 2 N at 1.82 to 1.94 Å, and one Al atom has moved 1.4 Å away from it.", "At a charge of −3 at least one starting structure didn't settle, or moved atoms too far out for this cell, and is left out. Where Cu has a partly filled d or f shell, its levels are less sure, since its starting structures and spins come from semilocal functionals, and a hybrid too can misplace such a shell.", "These further numbers aren't settled. States at a charge of −2 and −3 aren't counted, since a rearrangement reached the far half of the cell before the hybrid's own relaxation. If they are counted, then by DD-RSH-CAM's own states, at +3, +2, +1, 0, −1, −2 and −3, (+1/−2) lies 0.72 eV below the conduction-band bottom, and (−2/−3) lies 0.62 eV below the conduction-band bottom.", "No charge more positive than +3 was calculated, though it may reach one, so a level may be missing, and the formation energy too high."]}, "run_times": ["HSE06 single point, with a search for lower states, in our DFT code, 2 runs (72 to 73 atoms): 175 to 318 s each on 8 vCPUs (AMD EPYC, Intel Xeon).", "HSE06 relaxation, with a search for lower states, in our DFT code, 9 runs (72 to 73 atoms): 117 to 3,066 s each on 8 vCPUs (AMD EPYC, Intel Xeon).", "HSE06 band edges of the host in our DFT code (8 atoms): 15 s on 16 vCPUs (AMD EPYC).", "HSE06 relaxation of the host's own cell in our DFT code (8 atoms): 34 s on 8 vCPUs (AMD EPYC).", "HSE06 band edges of the host in our DFT code (8 atoms): 35 s on 8 vCPUs (Intel Xeon).", "DD-RSH-CAM single point, with a search for lower states, in our DFT code, 2 runs (72 to 73 atoms): 261 to 654 s each on 8 vCPUs (AMD EPYC).", "DD-RSH-CAM relaxation, with a search for lower states, in our DFT code, 9 runs (72 to 73 atoms): 179 to 4,826 s each on 8 vCPUs (AMD EPYC, Intel Xeon).", "DD-RSH-CAM band edges of the host in our DFT code (8 atoms): 25 s on 16 vCPUs (AMD EPYC).", "DD-RSH-CAM relaxation of the host's own cell in our DFT code (8 atoms): 42 s on 8 vCPUs (AMD EPYC).", "DD-RSH-CAM band edges of the host in our DFT code (8 atoms): 39 s on 8 vCPUs (AMD EPYC)."]}